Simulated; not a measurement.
{"subject": "Diffusion of one Co adatom on bare MgO(100)", "series": ["Adatoms on bare MgO(100), in which the adatom changes", "Co adatoms on bare faces of compounds and semiconductors, in which the substrate changes"], "substrate": "The cell has Mg₄₈O₄₈ and one adatom, in 11.87 × 11.87 Å at 90°, and is 19.7 Å high. The slab was cut from the bulk crystal, with 3 planes, of which the lowest is held. Its back is bare. Its lattice constants are r²SCAN+rVV10's. The clean slab was relaxed in each semilocal method, also from one random shake, which found nothing lower by over 0.02 eV.", "method": {"r²SCAN+rVV10": "Plane-wave PAW in the DFT code, with a cutoff of 570 eV (the middle of a smooth one), 2 × 2 k-points shifted off Γ, Gaussian smearing of 0.01 eV extrapolated to zero, and a dipole correction. Spin is collinear, with a free moment. Each site and saddle is converged to 0.03 eV/Å on DFT's own forces, and each saddle's DFT curvature along its path is negative or nearly zero, unless a doubt says otherwise. Forces had an SCF tolerance of 1e-6 eV an atom, which is looser than the default. Each energy had the default, and the program's search for lower electronic states.", "rev-vdW-DF2": "Converged in the same way in the same cell, with a cutoff of 510 eV. Its points began at r²SCAN+rVV10's, and it had no search of its own for other sites or paths.", "PBEsol": "Converged in the same way in the same cell, with a cutoff of 510 eV. Its points began at r²SCAN+rVV10's, and it had no search of its own for other sites or paths.", "HSE06+D3(BJ)": "Single points on r²SCAN+rVV10's structures, at 510 eV, with the search for lower electronic states. D3 has its published weights, under which its coefficients can jump along a path, so the barriers are HSE06's without it. Only each route's highest saddle was repeated.", "search": "The learned potential PET-OMat-S v1.0.0, corrected to this case's 14 r²SCAN+rVV10 points, proposed the structures. From 6 unlike places it found 1 site and traced 1 path between sites. Exchange with the surface's atoms isn't covered. Every energy here is DFT's, but which sites a saddle joins, and the stability of each point in other directions, rest on that corrected potential. Routes that stop at a minimum beneath the surface weren't sought.", "left_out": "The energies have no zero-point or thermal part, and no spin–orbit coupling. The cell is neutral, and the surface has no defects but those named."}, "known_errors": ["Against 87 measured barriers on flat faces, mostly of metals, r²SCAN+rVV10's median error is 26% (0.08 eV), more often too high than too low, which misses our mark of 20%. Between cases that share an adatom or a substrate and differ by over 0.1 eV, it has the right order in 169 of 186 pairs, with a mean error of 47% of the mean difference. The measurements have errors too, and those of different laboratories sometimes differ severalfold. Only 9 of them aren't on metals (Ge(001), Si(001), TiO2(110), graphene), and there the median error is 31% (0.09 eV), or 26% in PBEsol.", "Against 26 measured adsorption energies of metal atoms, nearly all on metals, r²SCAN+rVV10's median error is 26% (0.53 eV; always guessing the measured median gives 15%), and it binds too strongly in 21. That misses our mark of 10%.", "A harder search from other starts, begun on another potential, was made for 19 random cases of this sort (4 slower ones, on the less symmetric faces above all, had not ended, and may do worse). It changed 1 of 18 barriers by over 0.03 eV (+0.12 eV), and 3 more had a value in only one of the searches. Rearranged structures are only met by chance, and it met one over 0.1 eV below the usual search's lowest in 4 of those cases. In one its lowest site was 0.1 eV (3%) lower.", "Thicker or wider slabs of this sort weren't tried with an adatom."], "meanings": "An adsorption energy is from the clean slab and the free atom, and is negative where the atom binds. A barrier for hopping is the highest saddle on the lowest route that was found from the adatom's lowest site to a copy of it, less that site's energy. A structure counts as rearranged, and not as a site, if an atom of the slab has left its place, or if the adatom lies over 2 Å below where it would touch the slab from above (by covalent radii).", "energies_eV": {"barrier for hopping, in the easiest direction": {"r²SCAN+rVV10": 0.637, "rev-vdW-DF2": 0.541, "PBEsol": 0.546, "HSE06": 0.622}, "adsorption energy": {"r²SCAN+rVV10": -1.596, "rev-vdW-DF2": -1.316, "PBEsol": -1.555, "HSE06+D3(BJ)": -1.253}}, "agreement_between_methods": ["The barrier for hopping spans 0.096 eV among these 4 methods, or 16% of their mean size.", "The adsorption energy spans 0.343 eV among these 4 methods, or 24% of their mean size.", "They agree on the sign of each energy that more than one of them gives."], "rates_per_second": {"about": "At 25, 100, 250 and 400 °C, for crossing one copy of that saddle from the site that its barrier counts from, by transition-state theory with no tunnelling or recrossing. The prefactors haven't been checked against measurements, and an error of 0.1 eV in a barrier changes a rate 49-fold at 25 °C and 5.6-fold at 400 °C.", "hopping, in the easiest direction": {"prefactor": "6.2e12, 7.8e12, 1.1e13, 1.4e13 (assumed to be kT/h, so these rates may be tenfold off or more)", "r²SCAN+rVV10": "1.1e2, 1.9e4, 8.0e6, 2.4e8", "rev-vdW-DF2": "4.5e3, 3.8e5, 6.7e7, 1.2e9", "PBEsol": "3.7e3, 3.3e5, 6.0e7, 1.1e9", "HSE06": "1.9e2, 3.1e4, 1.1e7, 3.1e8", "fastest_over_slowest": "42, 20, 8.4, 5.2"}}, "routes_in_r²SCAN+rVV10": {"barrier for hopping, in the easiest direction": "Routes of this height span the whole plane. On the corrected potential one of them has 1 move, of 3.0 Å, and advances by (-3.0, 0.0) Å."}, "sites_and_saddles_in_r²SCAN+rVV10": {"lowest site": {"nearest_neighbours_A": "1 O at 1.90, 1 Mg at 2.90, 1 Mg at 2.93, 1 Mg at 2.97, 1 Mg at 3.01", "height_over_the_clean_slab's_outermost_atom_A": 1.99, "most_displaced_atom_of_the_slab": "O, by 0.09 Å", "adatom's_Bader_charge_e": -0.11, "adatom's_Hirshfeld_moment_muB": 2.82, "cell's_moment_muB": 3.0, "highest_filled_and_lowest_empty_level_at_the_sampled_k_points_from_the_vacuum_eV": {"r²SCAN+rVV10": [-4.05, -2.03], "HSE06+D3(BJ)": [-4.15, -1.63]}, "atoms_around_the_adatom_A": "Co 0.00 0.00 0.00; O -0.07 -0.04 -1.90; Mg 1.46 1.50 -2.01; Mg 1.46 -1.57 -2.01; Mg -1.60 1.49 -2.01; Mg -1.60 -1.57 -2.01; O 2.90 -0.04 -2.01; O -0.07 2.94 -2.01; O -0.07 -3.01 -2.01; O -3.04 -0.04 -2.01; Mg -0.07 -0.03 -4.13"}, "saddle of the hop": {"energy_over_the_lowest_site_eV": 0.637, "nearest_neighbours_A": "2 O at 2.33, 2 Mg at 2.54", "height_over_the_clean_slab's_outermost_atom_A": 1.9, "most_displaced_atom_of_the_slab": "Mg, by 0.11 Å", "adatom's_Bader_charge_e": -0.09, "adatom's_Hirshfeld_moment_muB": 2.79, "cell's_moment_muB": 3.0, "highest_filled_and_lowest_empty_level_at_the_sampled_k_points_from_the_vacuum_eV": {"r²SCAN+rVV10": [-3.88, -2.3], "HSE06+D3(BJ)": [-3.9, -1.81]}, "adatom's_rough_share_of_the_motion_along_the_path": 0.83, "atoms_around_the_adatom_A": "Co 0.00 0.00 0.00; O -1.44 0.00 -1.83; O 1.44 0.00 -1.83; Mg 0.00 1.59 -1.98; Mg 0.00 -1.59 -1.98; Mg 2.97 1.50 -1.91; Mg -2.97 -1.50 -1.91; Mg 2.97 -1.50 -1.92; Mg -2.97 1.50 -1.92; O -1.49 2.99 -1.93; O 1.49 -2.99 -1.93; O 1.49 2.99 -1.94; O -1.49 -2.99 -1.94"}}, "clean_surface": {"band_edges_on_a_Γ_centred_2x2_mesh_from_the_vacuum_eV": {"r²SCAN+rVV10": [-5.46, -1.36], "HSE06+D3(BJ)": [-6.11, -1.22]}, "the_same_at_the_k_points_of_the_adatom's_runs,_which_can_miss_the_edges": {"r²SCAN+rVV10": [-5.54, -1.15], "HSE06+D3(BJ)": [-6.19, -1.01]}}, "free_atom": {"moment_muB": {"r²SCAN+rVV10": 3.0, "rev-vdW-DF2": 3.0, "PBEsol": 3.0, "HSE06+D3(BJ)": 3.0}}, "run_times": ["r²SCAN+rVV10 relaxation of a clean slab (96 atoms): 101 s on 16 vCPUs (AMD EPYC).", "search for sites and paths on the learned potential PET-OMat-S v1.0.0 (97 atoms): 66 s on 8 vCPUs (AMD EPYC).", "r²SCAN+rVV10 single points that steer the search in the DFT code, 3 runs (97 atoms): 525 to 798 s each on 16 vCPUs (AMD EPYC).", "search for sites and paths on the learned potential PET-OMat-S v1.0.0, corrected to the DFT points so far, 4 runs (97 atoms): 66 to 165 s each on 8 vCPUs (AMD EPYC).", "r²SCAN+rVV10 points that settle a minimum, and its search for lower states, in the DFT code (97 atoms): 871 s on 16 vCPUs (AMD EPYC).", "r²SCAN+rVV10 points that settle a saddle, and its search for lower states, in the DFT code (97 atoms): 1,254 s on 16 vCPUs (AMD EPYC).", "r²SCAN+rVV10 single point of a clean slab, with the search for lower states, in the DFT code (96 atoms): 78 s on 16 vCPUs (AMD EPYC).", "r²SCAN+rVV10 states of a free atom in the DFT code (1 atoms): 275 s on 8 vCPUs (AMD EPYC).", "r²SCAN+rVV10 single point of a clean slab, for its band edges, in the DFT code (96 atoms): 11 s on one H200.", "r²SCAN+rVV10 single points for the adatom's vibrations in the DFT code, 2 runs (97 atoms): 546 to 876 s each on 16 vCPUs (AMD EPYC).", "rev-vdW-DF2 relaxation of a clean slab, 2 runs (96 atoms): 23 to 86 s each on 16 vCPUs (AMD EPYC).", "rev-vdW-DF2 single point of a clean slab, with the search for lower states, in the DFT code (96 atoms): 56 s on 16 vCPUs (AMD EPYC).", "rev-vdW-DF2 states of a free atom in the DFT code (1 atoms): 67 s on 8 vCPUs (AMD EPYC).", "rev-vdW-DF2 points that settle a minimum, and its search for lower states, in the DFT code (97 atoms): 587 s on 16 vCPUs (AMD EPYC).", "rev-vdW-DF2 points that settle a saddle, and its search for lower states, in the DFT code (97 atoms): 442 s on 16 vCPUs (AMD EPYC).", "PBEsol relaxation of a clean slab, 2 runs (96 atoms): 11 to 59 s each on 16 vCPUs (AMD EPYC).", "PBEsol single point of a clean slab, with the search for lower states, in the DFT code (96 atoms): 64 s on 16 vCPUs (AMD EPYC).", "PBEsol states of a free atom in the DFT code (1 atoms): 52 s on 8 vCPUs (AMD EPYC).", "PBEsol points that settle a minimum, and its search for lower states, in the DFT code (97 atoms): 694 s on 16 vCPUs (AMD EPYC).", "PBEsol points that settle a saddle, and its search for lower states, in the DFT code (97 atoms): 379 s on 16 vCPUs (AMD EPYC).", "HSE06+D3(BJ) single point of a clean slab, with the search for lower states, in the DFT code (96 atoms): 37 s on one H200.", "HSE06+D3(BJ) states of a free atom in the DFT code (1 atoms): 136 s on 8 vCPUs (AMD EPYC).", "HSE06+D3(BJ) single point of a clean slab, for its band edges, in the DFT code (96 atoms): 11 s on one H200.", "HSE06+D3(BJ) single points, with the search for lower states, in the DFT code (97 atoms): 183 s on one H200."]}